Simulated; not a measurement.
{"property": "how strain changes a hop's barrier", "host": "bcc Mo", "formula": "Mo", "defect": "Ni on a site of Mo paired with a vacancy of Mo", "symbol": "Ni_Mo–v_Mo", "method": "Plane-wave PAW DFT, in a supercell of 128 sites with 4×4×4 k-points, Methfessel–Paxton smearing of 0.2 eV and the defect's own symmetry, at 0 K and without vibrations, dispersion or spin–orbit coupling. The starts are the lowest form and the highest saddle of the lowest path for long-range travel that a search with elastic bands had found in r²SCAN, without strain and with an older build. That path keeps the vacancy within 4.5 Å of the guest. PBEsol relaxed the atoms to 0.005 eV/Å without strain, and to 0.01 at each strain of the series. The saddle, to twice those forces, came from a minimum-mode search on 2×2×2 k-points that tested its curvature and order once but not its ends, and was mostly followed by relaxations across that mode and our own Newton steps along it. r²SCAN and RPBE each moved the atoms again, without strain. Each method has its own lattice and elastic constants, and its cutoff's middle is 390 eV in PBEsol, 570 eV in r²SCAN and 390 eV in RPBE. Each relaxed cell was searched for lower electronic states of that symmetry. A strained one starts from the unstrained structure and magnetic order, so another form may come lower under strain. Dipoles come from the stress less the perfect supercell's, averaged over the defect's own symmetry.", "known_error": "This kind missed its check against measurements. The main methods missed five measured migration volumes, all small and four of them in metals, by 93% of their mean size on average, and one in its sign. PBEsol came within 15% on average of ten activation volumes of diffusion in Cu, Ag, Au and Al, but those are mostly the vacancy's formation. Five interstitials' anisotropies at rest in bcc metals came within 4% on average, though four were measured only as one range. No compound or saddle's anisotropy was checked. The k-mesh suits the barrier and the migration volume, in which its error mostly cancels, but is coarse for each state's own relaxation volume and dipole. ", "definitions": "Strain and stress are positive in tension. The conventional cell's a lies along x and its b in the plane of x and y, and tensors are listed as xx, yy, zz, yz, xz and xy. The elastic dipole is minus the formation energy's slope in the strain, with the atoms' chemical potentials fixed. The relaxation volume is that energy's slope in the pressure, where 1 Å³ is 6.24 meV/GPa. It's the crystal's change of volume at a fixed number of sites. An atom's listed neighbours are only its nearest, and may leave out bonds that are over about a tenth longer. So these volumes and the series leave out the new site that a vacancy's atom may take elsewhere, which its formation volume and enthalpy would include. The barrier is the saddle's energy over the lowest form's, which needn't lie beside it, and leaves out the defect's formation. The migration dipole is the saddle's less the mean over the lowest form's orientations, and a positive migration volume means that pressure raises the barrier. Under biaxial strain the crystal is a film on the named plane with a free face, and under uniaxial stress a bar along the named direction with free sides, both by linear elasticity. Slopes are for the printed orientation under each equivalent plane or direction. The series takes at each sign the one that lowers the energy most, as if the defect could turn, and does so for the form and the saddle separately, so it gives the easiest copy of this hop, which needn't be enough for long-range travel. The barrier's slopes hold only while a strain splits the lowest form's orientations by less than kT.", "notes": [], "host_crystal": {"space_group": "Im-3m", "a_b_c_Å": {"PBEsol": [3.13, 3.13, 3.13], "r²SCAN": [3.151, 3.151, 3.151], "RPBE": [3.175, 3.175, 3.175]}, "volume_per_atom_Å3": {"PBEsol": 15.33, "r²SCAN": 15.64, "RPBE": 16.0}, "bulk_modulus_GPa": {"PBEsol": 280, "r²SCAN": 272, "RPBE": 249}, "elastic_constants_in_PBEsol_GPa": {"C11": 498, "C12": 171, "C44": 106}}, "lowest_form": {"structure_in_PBEsol": {"point_group_within_0.04_Å": "3m", "in_words": "One Ni has 7 Mo at 2.70 to 2.73 Å, and lies on a site of Mo, which in the perfect crystal has 8 neighbours at a mean 2.71 Å. A site of Mo, which in the perfect crystal has 8 neighbours at a mean 2.71 Å, is empty, with 7 Mo at 2.63 to 2.69 Å and 1 Ni at 2.68 Å from its middle.", "nearest_atoms_Å": ["Ni -0.77 -0.77 0.77", "Mo 2.26 -0.76 0.76", "Mo -0.76 2.26 0.76", "Mo -0.76 -0.76 -2.26", "Mo 2.32 2.32 -2.32", "Mo 2.32 -0.79 -2.32", "Mo 2.32 2.32 0.79", "Mo -0.79 2.32 -2.32", "Mo -2.34 -2.34 -0.78", "Mo -2.34 0.78 -0.78", "Mo 0.78 0.78 2.34", "Mo 0.78 -2.34 -0.78", "Mo 0.78 -2.34 2.34", "Mo -2.34 0.78 2.34", "Mo -2.35 -2.35 2.35"]}, "Bader_charges_and_volumes_in_PBEsol": "Ni -0.44 e and 14.1 Å³", "elastic_dipole_eV": {"PBEsol": [-17.5, -17.5, -17.5, 0.2, 0.2, -0.2], "r²SCAN": [-16.7, -16.7, -16.7, 0.0, 0.0, 0.0], "RPBE": [-14.9, -14.9, -14.9, 0.2, 0.2, -0.2]}, "relaxation_volume_Å3": {"PBEsol": -10.0, "r²SCAN": -9.8, "RPBE": -9.6}}, "saddle": {"structure_in_PBEsol": {"point_group_within_0.04_Å": "m", "in_words": "One Ni has 8 Mo at 2.59 to 2.77 Å, and lies on a site of Mo, which in the perfect crystal has 8 neighbours at a mean 2.71 Å. A site of Mo, which in the perfect crystal has 8 neighbours at a mean 2.71 Å, is empty, with 1 Mo at 1.62 Å, 6 Mo at 2.60 to 2.72 Å and 1 Ni at 2.67 Å from its middle. The host's other largest moves are Mo by 1.10 Å.", "nearest_atoms_Å": ["Ni -0.75 -0.75 0.81", "Mo -0.23 -0.23 -1.67", "Mo 2.20 -0.79 0.70", "Mo -0.79 2.20 0.70", "Mo 0.76 0.76 2.31", "Mo 2.27 2.27 -2.35", "Mo 0.74 -2.38 2.31", "Mo -2.38 0.74 2.31", "Mo 2.30 2.30 0.75", "Mo 2.31 -0.83 -2.39", "Mo -0.83 2.31 -2.39", "Mo -2.38 -2.38 2.30", "Mo -2.32 -2.32 -0.82", "Mo -2.44 0.75 -0.79", "Mo 0.75 -2.44 -0.79"]}, "Bader_charges_and_volumes_in_PBEsol": "Ni -0.49 e and 13.3 Å³", "elastic_dipole_eV": {"PBEsol": [-19.2, -19.2, -17.2, -1.5, -1.5, -1.9], "r²SCAN": [-18.3, -18.3, -15.8, -1.5, -1.5, -1.9], "RPBE": [-16.1, -16.1, -14.0, -1.4, -1.4, -1.7]}, "relaxation_volume_Å3": {"PBEsol": -10.6, "r²SCAN": -10.3, "RPBE": -9.9}}, "hop": {"largest_moves_between_its_ends": "Mo by (1.5, 1.5, 1.5) Å", "barrier_eV": {"PBEsol": 1.14, "r²SCAN": 1.29, "RPBE": 1.13}, "migration_dipole_eV": {"PBEsol": [-1.7, -1.7, 0.3, -1.5, -1.5, -1.9], "r²SCAN": [-1.6, -1.6, 0.9, -1.5, -1.5, -1.9], "RPBE": [-1.2, -1.2, 0.8, -1.4, -1.4, -1.7]}, "migration_volume_Å3": {"PBEsol": -0.6, "r²SCAN": -0.4, "RPBE": -0.4}, "slopes_of_the_barrier": {"meV_per_%_of_biaxial_strain": {"(1 1 0)": {"PBEsol": -37, "r²SCAN": -44, "RPBE": -39}, "(1 -1 0)": {"PBEsol": 34, "r²SCAN": 29, "RPBE": 25}, "(1 0 -1), (0 1 -1)": {"PBEsol": 47, "r²SCAN": 44, "RPBE": 38}, "(1 0 1), (0 1 1)": {"PBEsol": -11, "r²SCAN": -11, "RPBE": -13}}, "meV_per_%_of_strain_under_uniaxial_stress": {"[1 0 0], [0 1 0]": {"PBEsol": 14, "r²SCAN": 14, "RPBE": 11}, "[0 0 1]": {"PBEsol": -12, "r²SCAN": -17, "RPBE": -14}}}, "classical_rates_with_an_assumed_prefactor_of_1e13_per_s": {"at_400_°C": {"log10_of_hops_per_s": {"PBEsol": 4.4, "r²SCAN": 3.3, "RPBE": 4.5}, "factor_at_1_GPa_of_pressure": {"PBEsol": 1.1, "r²SCAN": 1.0, "RPBE": 1.0}, "range_of_the_methods_in_decades": 1.2}}}, "agreement_of_the_methods": "Each of the defect's volumes and slopes has 3 methods. Of the 9 that aren't close to zero, they agree on every sign, and their range is a median 19% of the largest size.", "series_in_PBEsol": {"hydrostatic_pressure": {"volume_change_%": [-1.5, 0.0, 1.5], "pressure_GPa": [4.34, 0.0, -4.06], "lowest_form": {"mean_distance_from_Ni_to_its_7_nearest_Mo_Å": [2.694, 2.707, 2.72], "mean_distance_from_an_empty_site_of_Mo_to_its_neighbours_Å": [2.645, 2.666, 2.686]}, "saddle": {"mean_distance_from_Ni_to_its_8_nearest_Mo_Å": [2.684, 2.699, 2.714], "mean_distance_from_an_empty_site_of_Mo_to_its_neighbours_Å": [2.518, 2.534, 2.549]}, "barrier_eV": [1.126, 1.143, 1.158]}, "biaxial_strain_on_(1 1 0)_unless_another_is_named": {"strain_%": [-2.0, -1.0, 0.0, 1.0, 2.0], "stress_GPa": [-10.17, -4.84, 0.0, 4.36, 8.28], "volume_change_per_unit_strain": 1.09, "lowest_form": {"plane": ["(1 -1 0)", "(1 -1 0)", null, "(1 1 0)", "(1 1 0)"], "mean_distance_from_Ni_to_its_7_nearest_Mo_Å": [2.694, 2.7, 2.707, 2.72, 2.734], "mean_distance_from_an_empty_site_of_Mo_to_its_neighbours_Å": [2.633, 2.649, 2.666, 2.679, 2.692]}, "saddle": {"plane": ["(1 0 -1)", "(1 0 -1)", null, "(1 1 0)", "(1 1 0)"], "mean_distance_from_Ni_to_its_8_nearest_Mo_Å": [2.676, 2.687, 2.699, 2.711, 2.724], "mean_distance_from_an_empty_site_of_Mo_to_its_neighbours_Å": [2.514, 2.524, 2.534, 2.546, 2.558]}, "barrier_eV": [1.034, 1.094, 1.143, 1.102, 1.051]}, "uniaxial_stress_along_[1 0 0]_unless_another_is_named": {"strain_%": [-1.0, 0.0, 1.0], "stress_GPa": [-4.2, 0.0, 4.0], "volume_change_per_unit_strain": 0.49, "lowest_form": {"mean_distance_from_Ni_to_its_7_nearest_Mo_Å": [2.703, 2.707, 2.711], "mean_distance_from_an_empty_site_of_Mo_to_its_neighbours_Å": [2.659, 2.666, 2.672]}, "saddle": {"direction": ["[1 0 0]", null, "[0 0 1]"], "mean_distance_from_Ni_to_its_8_nearest_Mo_Å": [2.695, 2.699, 2.706], "mean_distance_from_an_empty_site_of_Mo_to_its_neighbours_Å": [2.529, 2.534, 2.539]}, "barrier_eV": [1.121, 1.143, 1.127]}}, "run_times": ["PBEsol relaxation and search for lower states of the perfect supercell, in the DFT code (128 atoms): 115 s on 32 vCPUs (AMD EPYC).", "PBEsol relaxation and search for lower states, in the DFT code (127 atoms): 814 s on 32 vCPUs (AMD EPYC).", "PBEsol relaxations and searches for lower states under strain of the perfect supercell, in the DFT code, 6 runs (128 atoms): 146 to 1,206 s each on 32 vCPUs (AMD EPYC).", "PBEsol relaxations and searches for lower states under strain, in the DFT code, 3 runs (127 atoms): 2,001 to 5,680 s each on 32 vCPUs (AMD EPYC).", "PBEsol saddle search, in the DFT code (127 atoms): 981 s on 32 vCPUs (AMD EPYC).", "PBEsol saddle search and search for lower states, in the DFT code (127 atoms): 1,755 s on 32 vCPUs (AMD EPYC).", "PBEsol saddle searches and searches for lower states under strain, in the DFT code, 3 runs (127 atoms): 3,172 to 3,969 s each on 32 vCPUs (AMD EPYC, Intel Xeon).", "PBEsol saddle searches and searches for lower states under strain, in the DFT code, in which at least one calculation stopped for want of memory, 2 runs (127 atoms): 771 to 973 s each on 32 vCPUs (AMD EPYC).", "r²SCAN relaxation and search for lower states of the perfect supercell, in the DFT code (128 atoms): 108 s on 32 vCPUs (AMD EPYC).", "r²SCAN relaxation and search for lower states, in the DFT code (127 atoms): 2,073 s on 32 vCPUs (Intel Xeon).", "r²SCAN saddle search and search for lower states, in the DFT code, in which at least one calculation stopped for want of memory (127 atoms): 1,309 s on 32 vCPUs (Intel Xeon).", "r²SCAN saddle search and search for lower states, in the DFT code (127 atoms): 1,410 s on 32 vCPUs (AMD EPYC).", "RPBE relaxation and search for lower states of the perfect supercell, in the DFT code (128 atoms): 49 s on 32 vCPUs (AMD EPYC).", "RPBE relaxation and search for lower states, in the DFT code (127 atoms): 777 s on 32 vCPUs (Intel Xeon).", "RPBE saddle search and search for lower states, in the DFT code (127 atoms): 929 s on 32 vCPUs (Intel Xeon)."]}